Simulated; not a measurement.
{"formula": "Nb3Te0.5Pt0.5", "space_group": "Pm-3n", "property": "random alloy", "of": {"alloy": "Nb3Te1-xPtx", "x": 0.5}, "method": {"name": "r²SCAN on a special quasirandom cell of 64 atoms, at 0 K and without the entropy of mixing", "program": "The DFT code, and icet 4.0 for the arrangement", "known_error": "We have no test on such alloys, and in our tests on eight alloys of two metals, the mixing energy missed the measured or fitted one by 17 meV per atom on average, and by 48 in Cu–Au."}, "notes": ["Neither end member was found to have moments, and the cell was calculated without spin.", "The distances are means over each shared site's 12 nearest atoms.", "The formation energy is relative to bcc Nb, fcc Pt and trigonal Te."], "structure": {"cell": {"a": 5.223}, "sites": [["Nb", "6c", 0.25, 0, 0.5], [{"Te": 0.5, "Pt": 0.5}, "2a", 0, 0, 0]], "relaxed_in": "r²SCAN", "starting_structure": "one between the relaxed Nb3Te and Nb3Pt, both begun in the structure of Nb3Te, which is a measured one from the Crystallography Open Database"}, "values": {"mixing_energy_meV_per_atom": 22.3, "interaction_parameter_eV_per_shared_site": 0.356, "formation_energy_eV_per_atom": -0.322, "density_g_per_cm3": 10.26, "volume_Å3_per_atom": 17.81, "volume_above_vegards_law_percent": 0.2, "mean_nearest_neighbour_distances_Å": {"Nb–Te": 2.93, "Nb–Pt": 2.91}}, "ground_state": {"method": "r²SCAN", "program": "dft", "energy_above_hull_meV_per_atom": 56}, "notes_on_the_results": {"notes": ["Among measured and predicted phases the hull is of Nb13Pt3 (Fm-3), Nb5Te4 (I4/m) and Nb7Pt (F4_132), and lies 34 meV per atom below the end members in this structure, from which the mixing energy is taken.", "The mixing energy takes the end members on the cell's own k-points, and would be 22.0 meV per atom with them on their usual meshes. In our tests on small cells of metals, the k-points left errors of up to 4 meV per atom in the mixing energy.", "The structure is the supercell's average, in Nb3Te's symmetry, and the atoms lie up to 0.09 Å from its sites. A learned potential took the relaxation's first steps, and DFT finished it."]}, "run_times": {"this_property": ["The learned potential PET-MAD, first guess at the structure, which DFT may not use, 2 runs (8 atoms): 11 s each on 4 vCPUs (Intel Xeon).", "r²SCAN single point, 5 runs (8 atoms): from 5 s (686 k-points) to 8 s (256 k-points, spin-polarised, light settings) on 4 vCPUs (AMD EPYC), summing to 32 s.", "r²SCAN relaxation (8 atoms, 256 k-points, 4 steps): 5 s on 4 vCPUs (AMD EPYC).", "r²SCAN single point with band energies (8 atoms, 500 k-points, bands at 78 k-points): 9 s on 4 vCPUs (AMD EPYC).", "r²SCAN single point with density of states (8 atoms, 128 k-points, 1,024-point k-mesh for the density of states): 9 s on 4 vCPUs (AMD EPYC).", "r²SCAN+SOC single point with density of states (8 atoms, 128 k-points, 1,024-point k-mesh for the density of states): 8 s on 16 vCPUs (AMD EPYC).", "r²SCAN single point, 15 runs: from 5 s (8 atoms, 256 k-points, light settings) to 75 s (8 atoms, 800 k-points) on 4 vCPUs (Intel Xeon), summing to 5.5 min.", "r²SCAN single point, 4 runs: from 16 s (16 atoms, 128 k-points, spin-polarised, light settings) to 6.0 min (64 atoms, 100 k-points) on 16 vCPUs (Intel Xeon), summing to 6.8 min.", "r²SCAN relaxation (8 atoms, 7×7×7 k-mesh, 3 steps): 12 s on 4 vCPUs (Intel Xeon).", "r²SCAN relaxation (64 atoms, 45 k-points, 6 steps): 4.8 min on 16 vCPUs (Intel Xeon).", "r²SCAN single point with band energies (8 atoms, 500 k-points, bands at 78 k-points): 17 s on 4 vCPUs (Intel Xeon).", "The learned potential PET-MAD, relaxations of the shaken end members, with the choice of their supercell (64 atoms): 24 s on 4 vCPUs (AMD EPYC).", "icet and the learned potential PET-MAD, search for a special quasirandom structure, and its relaxation to start DFT from (64 atoms): 41 s on 4 vCPUs (AMD EPYC).", "Together these used 3.7 vCPU-hours.", "Of these, the runs added for a random alloy's supercell (methods run: a learned potential, r²SCAN) used 3.6 vCPU-hours.", "A calculation may also rest on runs that weren't added for it.", "Its runs, timed or not, include those on its pure end members."]}}